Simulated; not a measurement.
{"formula": "KAgSn2Br6", "space_group": "P1", "property": "electric field gradients and quadrupole couplings", "method": {"name": "r²SCAN+rVV10", "program": "dft", "known_error": "In our tests on 74 crystals, 83 quadrupole couplings of various elements lay typically 10% from the measured ones, and within 25% four times in five, though small ones can be far off."}, "notes": ["The gradients are for atoms at rest. Vzz is the tensor's principal value of largest size. A coupling is the size of eQVzz/h, for the isotope's tabulated quadrupole moment Q (Stone, IAEA, INDC(NDS)-0833, 2021). A site's number counts its element's sites in the structure's order.", "Spin–orbit coupling is left out, which can move the gradients at and beside Sn. In our tests it moved some heavy elements' by next to nothing, and Bi's in Bi₂Se₃ by over half.", "The remaining notes are on the crystal's structure and ground state.", "r²SCAN+rVV10 puts Cu's and Ag's filled d levels too high, so such a compound's gap is typically 1 to 2 eV too narrow, and can close.", "With spin–orbit coupling a gap in r²SCAN+rVV10 is usually too narrow, so it needn't be nearer the real one than the gap without."], "caution": "Some of these results are doubtful; see the notes after them.", "values": {"sites": {"K": {"Vzz_1e21_V_per_m2": 0.99, "asymmetry": 0.51, "isotope": "39K", "quadrupole_coupling_size_MHz": 1.45, "highest_NQR_line_MHz": 0.756}, "Ag": {"Vzz_1e21_V_per_m2": 5.78, "asymmetry": 0.48}, "Sn1": {"Vzz_1e21_V_per_m2": -11.5, "asymmetry": 0.21}, "Sn2": {"Vzz_1e21_V_per_m2": -8.05, "asymmetry": 0.54}, "Br1": {"Vzz_1e21_V_per_m2": 16.9, "asymmetry": 0.56, "Vzz_axis": "towards a neighbouring Sn", "isotope": "79Br", "quadrupole_coupling_size_MHz": 126, "highest_NQR_line_MHz": 66.4}, "Br2": {"Vzz_1e21_V_per_m2": 17.4, "asymmetry": 0.26, "Vzz_axis": "towards a neighbouring Sn", "isotope": "79Br", "quadrupole_coupling_size_MHz": 130, "highest_NQR_line_MHz": 65.8}, "Br3": {"Vzz_1e21_V_per_m2": 21.5, "asymmetry": 0.73, "Vzz_axis": "at 15° to its shortest bond (to Sn)", "isotope": "79Br", "quadrupole_coupling_size_MHz": 160, "highest_NQR_line_MHz": 87.0}, "Br4": {"Vzz_1e21_V_per_m2": 19.0, "asymmetry": 0.89, "Vzz_axis": "towards a neighbouring Sn", "isotope": "79Br", "quadrupole_coupling_size_MHz": 142, "highest_NQR_line_MHz": 79.8}, "Br5": {"Vzz_1e21_V_per_m2": 24.7, "asymmetry": 0.26, "Vzz_axis": "towards a neighbouring Sn", "isotope": "79Br", "quadrupole_coupling_size_MHz": 184, "highest_NQR_line_MHz": 93.0}, "Br6": {"Vzz_1e21_V_per_m2": -19.8, "asymmetry": 0.93, "Vzz_axis": "at 89° to its shortest bond (to Sn)", "isotope": "79Br", "quadrupole_coupling_size_MHz": 148, "highest_NQR_line_MHz": 83.7}}}, "structure": {"cell": {"a": 6.613, "b": 7.854, "c": 6.913, "alpha": 74.48, "beta": 70.36, "gamma": 71.61}, "sites": [["K", "1a", 0, 0, 0], ["Ag", "1a", 0.4326, 0.5016, 0.6067], ["Sn", "1a", 0.2368, 0.2973, 0.2546], ["Sn", "1a", 0.7521, 0.7703, 0.6563], ["Br", "1a", 0.01, 0.4252, 0.7564], ["Br", "1a", 0.1422, 0.8851, 0.5045], ["Br", "1a", 0.3685, 0.599, 0.9887], ["Br", "1a", 0.6092, 0.2123, 0.3832], ["Br", "1a", 0.4803, 0.1009, 0.951], ["Br", "1a", 0.7552, 0.6712, 0.3072]], "relaxed_in": "r²SCAN+rVV10", "starting_structure": "a calculated one from the Alexandria database"}, "ground_state": {"method": "r²SCAN+rVV10", "program": "dft", "energy_above_hull_meV_per_atom": 52, "magnetic_order": "none"}, "notes_on_the_results": {"notes": ["By Löwdin's projections, Br3's p orbital along the axis of Vzz holds 1.65 electrons, and the two across it 1.90 each on average; Br5's p orbital along the axis of Vzz holds 1.63 electrons, and the two across it 1.92 each on average; Br6's p orbital along the axis of Vzz holds 1.91 electrons, and the two across it 1.75 each on average. These counts move charge from anions to cations, so they compare only between sites with like neighbours, and to about 0.03 electron. In our tests such counts followed large changes of a gradient, but not always those of about 10%.", "Where the asymmetry is near 1, Vzz's sign and axis say little.", "The remaining notes are on the crystal's structure and ground state.", "The crystal's relaxation moved far from the starting structure."]}, "run_times": {"this_property": ["r²SCAN+rVV10 single point with electric field gradients (10 atoms, 144 k-points): 15 s on 16 vCPUs (Intel Xeon).", "r²SCAN+rVV10 single point (10 atoms, 144 k-points): 36 s on 16 vCPUs (Intel Xeon).", "Together these used 14 vCPU-minutes."]}}